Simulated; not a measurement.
{"formula": "C4H14CuK2N6O8", "space_group": "P2_1/c", "property": "relaxed structure and formation energy", "method": {"name": "r²SCAN+rVV10", "program": "dft", "known_error": "On molecular and organic crystals with hydrogen in our tests, none with a Hubbard U, it put 14 formation energies 0.1 eV per atom below their measured enthalpies, and made volumes 5% too small, on average. Its competing phases and elements may have used any of our builds. Put on one zero, their energies agreed within 0.13 meV per atom in nine of ten, but about one magnetic run in fifty ended in another state."}, "notes": ["The hull is built from a list of measured and predicted phases of these elements, in the same method. Most of those were relaxed by a learned potential and then loosely by DFT, which in a few left the potential's cell as it was.", "In our tests the cohesive energies of 22 transition metals missed by 0.4 eV per atom on average, and a compound carries its elements' errors in proportion.", "The formation energy leaves out zero-point energy, which matters with so much hydrogen, and in our tests those of compounds rich in N–H bonds lay 0.06 to 0.19 eV per atom below their measured enthalpies.", "An organic compound can lie far above the hull and still keep, since its bonds change only over high barriers.", "The groups are judged by their atoms' distances, and leave out bonds to metals.", "A label such as C1 counts that element's sites, in the structure's order.", "Our list of phases has no other structure of this formula, so none was compared.", "Without a U, the gap in r²SCAN+rVV10 of a compound with moments on an open d shell can be several times too narrow.", "r²SCAN+rVV10 can choose the wrong magnetic order, or give one to a crystal that really has none."], "caution": "Some of these results are doubtful; see the notes after them.", "structure": {"cell": {"a": 3.735, "b": 13.053, "c": 13.976, "beta": 102.59}, "sites": [["K", "4e", 0.2706, 0.0887, 0.3611], ["Cu", "2a", 0, 0, 0], ["C", "4e", 0.1276, 0.725, 0.4972], ["C", "4e", 0.2645, 0.6283, 0.3531], ["O", "4e", 0.116, 0.6837, 0.0277], ["O", "4e", 0.2325, 0.0629, 0.6197], ["O", "4e", 0.3638, 0.6447, 0.2732], ["O", "4e", 0.372, 0.1825, 0.7852], ["N", "4e", 0.0411, 0.6429, 0.5427], ["N", "4e", 0.1788, 0.5383, 0.3838], ["N", "4e", 0.2436, 0.7144, 0.4103], ["H", "4e", 0.0935, 0.1065, 0.567], ["H", "4e", 0.0826, 0.1656, 0.9026], ["H", "4e", 0.211, 0.0163, 0.8347], ["H", "4e", 0.2752, 0.1048, 0.6794], ["H", "4e", 0.3196, 0.7192, 0.8833], ["H", "4e", 0.4338, 0.6584, 0.6609], ["H", "4e", 0.5219, 0.7445, 0.7397]], "relaxed_in": "r²SCAN+rVV10", "before_relaxation": {"source": "a measured one from the Crystallography Open Database", "space_group": "P2_1/c", "cell": {"a": 3.843, "b": 13.321, "c": 14.171, "beta": 101.61}, "sites": [["K", "4e", 0.311, 0.097, 0.3613], ["Cu", "2a", 0, 0, 0], ["C", "4e", 0.0947, 0.7226, 0.4979], ["C", "4e", 0.2413, 0.6301, 0.3531], ["O", "4e", 0.0763, 0.6875, 0.0272], ["O", "4e", 0.1781, 0.0531, 0.616], ["O", "4e", 0.3306, 0.6477, 0.2749], ["O", "4e", 0.4165, 0.1741, 0.7786], ["N", "4e", 0.0157, 0.6386, 0.5408], ["N", "4e", 0.1654, 0.5396, 0.3854], ["N", "4e", 0.2141, 0.7123, 0.4107], ["H", "4e", 0.088, 0.1, 0.566], ["H", "4e", 0.123, 0.15, 0.906], ["H", "4e", 0.15, 0.01, 0.83], ["H", "4e", 0.261, 0.095, 0.672], ["H", "4e", 0.278, 0.726, 0.883], ["H", "4e", 0.399, 0.663, 0.666], ["H", "4e", 0.493, 0.737, 0.741]]}}, "values": {"formation_energy_eV_per_atom": -0.849, "energy_above_hull_meV_per_atom": 50, "cohesive_energy_eV_per_atom": 4.31, "band_gap_eV": 1.92, "gap_is_direct": false, "least_direct_gap_eV": 2.76, "density_g_per_cm3": 2.08, "volume_Å3_per_atom": 9.5, "magnetic_order": "ferromagnetic", "kind_of_order_is_decided_in_this_method": false, "net_moment_μB_per_formula_unit": 1.0, "covalent_groups_of_non_metals_per_formula_unit": {"C2H3N3O2": 2, "H2O": 4}, "dimensions_of_bonding": 3, "is_polar": false, "nearest_neighbours_Å": {"O–H": 0.98, "N–H": 1.01, "C–O": 1.27, "Cu–N": 1.95, "K–O": 2.65}, "neighbours": {"K": "7 O (6 at 2.65 to 2.78 and 1 at 3.22 Å) [1 more O at 3.66 Å]", "Cu": "4 N at 1.95 Å [CuN₄ square]", "C1 and C2": "1 O at 1.27 Å and 2 N at 1.31 to 1.39 Å", "O1 and O3": "1 C at 1.27 Å and 2 K at 2.65 to 2.78 Å", "O2": "2 H at 0.98 and 0.99 Å (106° apart) and 2 K at 2.69 and 2.78 Å (K–O–K 86°)", "O4": "2 H at 0.98 and 1.00 Å (104° apart) and 1 K at 3.22 Å", "N1 and N2": "1 H at 1.01 to 1.02 Å, 1 C at 1.31 to 1.32 Å and 1 Cu at 1.95 Å (C–N–Cu 130 to 131°)", "N3": "1 H at 1.01 Å and 2 C at 1.38 and 1.39 Å (C–N–C 131°)", "H1 and H7": "1 O at 0.99 to 1.00 Å, facing 1 O at 1.67 to 1.71 Å (O–H···O 174 to 175°)", "H2": "1 N at 1.02 Å, facing 1 O at 2.16 Å (N–H···O 169°)", "H3": "1 N at 1.01 Å, facing 1 O at 2.39 Å (N–H···O 155°)", "H4": "1 O at 0.98 Å, facing 1 O at 1.76 Å (O–H···O 177°)", "H5": "1 N at 1.01 Å, facing 1 O at 2.64 Å (N–H···O 154°)", "H6": "1 O at 0.98 Å, facing 1 N at 1.97 Å (O–H···N 167°)"}, "shortest_distances_of_other_pairs_Å": {"K–C": 3.26, "K–N": 3.53, "K–K": 3.73, "Cu–Cu": 3.73}, "lowest_mixture_of_other_formulas": [{"formula": "NH4CH2O2N", "space_group": "Ibam", "share_of_atoms": 0.698, "formation_energy_eV_per_atom": -0.731, "structure_is_from": "the Materials Project"}, {"formula": "K2C3O3N3H", "space_group": "Cmcm", "share_of_atoms": 0.102, "formation_energy_eV_per_atom": -1.063}, {"formula": "K2CO3", "space_group": "P2_1/c", "share_of_atoms": 0.089, "formation_energy_eV_per_atom": -1.955, "structure_is_from": "the Materials Project"}, {"formula": "KHCO3", "space_group": "P-1", "share_of_atoms": 0.064, "formation_energy_eV_per_atom": -1.664, "structure_is_from": "the Materials Project"}, {"formula": "Cu", "share_of_atoms": 0.029}, {"formula": "N2", "space_group": "P4_2/mnm", "share_of_atoms": 0.019, "formation_energy_eV_per_atom": -0.047, "structure_is_from": "the Materials Project"}], "energy_above_that_mixture_meV_per_atom": 50}, "measured": ["Measured at an unlisted temperature: a = 3.843 Å, b = 13.321 Å, c = 14.171 Å and β = 101.61° (Freeman et al., Acta Crystallographica 14, 407, 1961; COD 2310385). The relaxed volume is 6.4% smaller. In the measured cell, the relaxed fractional coordinates put every atom within 0.26 Å of its measured place.", "Measured: volume 10.15 Å³/atom (diffraction)."], "notes_on_the_results": {"notes": ["DFT reaches this structure both by itself and after a learned potential has taken the relaxation's first steps. No distortion of lower symmetry was looked for, except any that an order of spins or orbitals brings, so the crystal may be unstable against one.", "The lowest orders that were compared lie within 1 meV per magnetic atom of each other, so in this method the crystal would order only below about 10 K, if at all, unless other pairs of spins couple more strongly.", "Its volume ends 6% smaller than in the measured structure from which it began.", "Through its 4 N, Cu shares corners with 4 C. Through its 1 O and 2 N, each C shares corners with 1 Cu and 1 C (C–N–C 131°). That count leaves out K.", "The formation energy is relative to bcc K, fcc Cu, graphite, O₂ molecules, N₂ molecules and H₂ molecules.", "The relaxed crystal is itself among the listed phases, one from the Materials Project, and the Materials Project or the COD lists a sample in its space group.", "The magnetic order is undecided, since the lowest states are too close to rank with confidence.", "The band gap runs from the top of the valence bands at the zone-boundary point k = (0.5, 0.5, 0) in the majority spin to the bottom of the conduction bands at Γ in the other. The least direct gap within one spin lies at the zone-boundary point k = (0.5, 0, 0). Here k is in the reciprocal axes of the conventional cell."]}, "run_times": {"relaxation_and_ground_state": ["The learned potential PET-MAD, first guess at the structure, which DFT may not use (70 atoms): 31 s on 4 vCPUs (AMD EPYC).", "r²SCAN+rVV10 single point, 12 runs: from 9 s (70 atoms, 10 k-points, light settings) to 29 s (140 atoms, 6 k-points, spin-polarised, light settings) on 16 vCPUs (AMD EPYC), summing to 3.2 min.", "r²SCAN+rVV10 relaxation, 4 runs (70 atoms, spin-polarised): from 28 s (8 k-points, 8 steps) to 70 s (20 k-points, 11 steps) on 16 vCPUs (AMD EPYC), summing to 3.4 min.", "r²SCAN+rVV10 single point with band energies, 2 runs (70 atoms, 56 k-points, spin-polarised): 50 s (bands at 32 k-points) and 55 s (bands at 70 k-points) on 16 vCPUs (AMD EPYC).", "Together these used 2.3 vCPU-hours."]}}